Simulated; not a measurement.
{"material": "amorphous SiO₂/largely crystalline HfO₂ with an oxide layer of P, at 10.9×10¹⁴ cations/cm²", "family": "thinner and thicker dipole layers between amorphous silica and largely crystalline hafnia", "design": {"dopant": "P", "codopant": null, "share": 50, "cations": 12}, "added_cations_1e14_per_cm2": {"P": 10.88}, "method": "Learned potentials made this structure. NEP89 quenched the two films, and PET-MAD relaxed them, and then, with every mass set to 25 u, melted the middle of the stack at 5000 K, held it at 3200 K for 4.5 ps, cooled it to 1400 K in 9 ps and then to 100 K, and relaxed it. r²SCAN at 500 eV (PAW, Γ point, dipole correction) then relaxed it for up to 12 steps, towards 0.12 eV/Å. Atoms tagged 0 stayed where the potentials put them, and those tagged 2 moved as one body. The undoped stacks' and crystalline oxides' values were calculated beforehand in the DFT code, with the same PAW files. A threshold shift is the vacuum step of a blank, which is the same stack with a layer of HfO₂, less this stack's. In trials with P alone, at eight cations a cell, no chain of bonds joined the silica to the hafnia in 3 of 16 cells. The shift of such a cell is that of two separate faces with the oxide between them, and not of a bonded gate stack. The blank's layer has as many cations as this one. What HSE06 adds to the blank is taken from a blank with eight. No cell was tested for whether bonds still join the silica to the hafnia.", "check_against_measurements": "At this dose the method failed its check. With La, Al and Y, mean shifts from the blank were 0.37 V off, where predicting no shift gives 0.29, though the three came out in the measured order. From the stack with no layer, which wasn't the check's zero, they were 0.20 V off. The measured values were interpolated or scaled from other doses, and the other elements and quantities are unchecked at this one. No measured shift was compared for P.", "limits": "There is no silicon channel, gate metal or fixed charge, and the layer was put at the interface by hand. The potentials have no explicit long-range electrostatics. PET-MAD's energies favour large dipoles more than r²SCAN's do, so it probably exaggerates differences between layers. The slab's free faces can set its gap. The melt's height is fixed by an assumed volume for each oxide, which the added thickness mostly repeats.", "note": "This is one small glass. Its step scatters from glass to glass by 0.6 to 1.2 V, depending on the layer, so only the mean of many is a prediction. A state's shares are as the DFT code divides it among the atoms, and another division would give other shares.", "zero_of_the_shifts": "The blank only adds HfO₂ to HfO₂, which should shift nothing, yet its vacuum step lies 0.41 ± 0.05 V from that of the stack with no layer, for an unknown cause. So the zero of these shifts is unsure by about that much, and those from the blank were mostly more negative than the measured ones.", "threshold_shift_of_all_cells_V": {"mean": -1.039, "standard_error": 0.156, "cells": 119, "mean_from_the_stack_with_no_layer": -0.634}, "r2SCAN": {"vacuum_step_hafnia_less_silica_eV": 1.076, "slab_gap_eV": 3.223, "highest_filled_state_shares": {"O": 0.95, "Si": 0.0, "Hf": 0.05, "P": 0.0}, "lowest_empty_state_shares": {"O": 0.7, "Si": 0.29, "Hf": 0.0, "P": 0.01}, "threshold_shift_V": -3.354, "largest_force_left_eV_per_angstrom": 0.944, "dopants": {"P": {"effective_coordination_number": 3.78, "oxygen_bond_angstrom": 1.531, "share_of_its_oxygens_on_Si": 0.13, "share_of_its_oxygens_on_Hf": 0.59}}, "Si_O_Si_bridges": 46, "oxygens_on_one_Si": 5, "O_O_bonds": 0}, "structure_from_the_learned_potentials": {"cell_angstrom": [10.5, 10.5, 32.0], "elements": "O O O Si O O Si O O Si Si Si O O Si Si O Si O Si O Si Si Si O O Si O Si O O O Si Si O O Si O O Si O O Si O O O O O O O O O O Si O Si Si O O Si O O O O O O O O Si O O O O Hf Hf O O O O O O O O Hf Hf O O Hf O O O Hf O O O O Hf Hf O O O O Hf O Hf O O O Hf O Hf Hf O O O O O Hf Hf Hf O O O Hf Hf O O Hf O Hf O O O Hf O Hf O O O O Hf O Hf O O O P P O O O P O O O O O O O O O O O P O P O O P O O P O P O P P P O O P O O O O O", "tags": "011011110011110001000010000011011101011110111101000011001110011110001010212112212221211212111111112222111222212212111221122122111222221121122211111111111111111111111111111111111111111111", "positions_angstrom": [[9.99, 1.163, 5.266], [6.946, 1.023, 10.822], [4.205, 9.343, 13.189], [6.334, 0.602, 7.056], [10.306, 8.148, 9.195], [8.007, 5.385, 12.304], [8.129, 3.896, 11.742], [0.544, 9.405, 11.268], [8.33, 4.993, 7.759], [7.31, 4.896, 9.023], [0.158, 1.586, 9.083], [4.272, 8.54, 9.729], [8.406, 9.469, 10.385], [0.899, 2.508, 10.2], [10.016, 8.405, 7.647], [2.273, 7.023, 6.876], [2.165, 5.665, 5.978], [7.825, 6.701, 11.408], [5.89, 4.426, 8.342], [10.462, 2.546, 6.056], [2.137, 4.033, 8.048], [7.879, 7.685, 5.833], [4.37, 4.141, 11.447], [8.198, 4.75, 6.142], [9.816, 9.944, 7.146], [5.176, 10.099, 6.504], [4.969, 8.501, 6.726], [7.59, 0.715, 6.038], [6.138, 1.945, 11.803], [7.358, 6.308, 9.873], [8.616, 7.689, 7.271], [5.102, 2.85, 10.907], [0.625, 3.692, 11.229], [9.764, 8.645, 10.623], [2.608, 6.528, 8.401], [7.754, 3.81, 10.145], [9.007, 10.452, 5.821], [3.781, 3.839, 13.021], [3.392, 4.674, 10.315], [7.866, 0.335, 9.741], [2.717, 0.288, 11.482], [3.49, 7.952, 6.282], [5.163, 6.845, 12.02], [0.109, 8.909, 15.562], [9.156, 1.269, 9.538], [5.065, 1.075, 12.632], [8.546, 9.016, 5.069], [9.681, 3.53, 11.847], [6.987, 0.029, 8.421], [0.841, 7.789, 6.926], [8.214, 6.169, 5.299], [1.482, 3.083, 5.695], [4.305, 7.279, 10.741], [4.225, 10.401, 11.947], [6.249, 7.796, 5.988], [5.566, 3.624, 6.944], [2.256, 5.133, 9.245], [6.602, 7.56, 12.08], [1.156, 0.32, 9.138], [2.477, 4.132, 6.463], [10.492, 2.224, 7.638], [7.154, 2.92, 12.576], [4.932, 9.74, 10.638], [2.712, 8.94, 9.603], [5.416, 5.27, 11.854], [5.664, 2.043, 7.256], [4.088, 3.887, 6.315], [4.992, 8.235, 8.315], [1.779, 10.004, 10.383], [6.736, 4.058, 5.895], [0.987, 5.041, 10.35], [9.41, 3.754, 5.712], [3.615, 0.426, 24.917], [3.962, 0.364, 22.785], [2.202, 5.682, 25.402], [6.756, 3.291, 16.98], [4.772, 9.113, 23.205], [8.823, 2.184, 26.881], [8.825, 9.18, 26.882], [5.023, 5.859, 22.843], [1.087, 0.433, 25.116], [6.338, 3.934, 25.117], [0.765, 9.184, 26.928], [6.622, 5.699, 21.499], [10.119, 0.432, 26.509], [7.519, 1.962, 23.101], [2.506, 3.847, 21.451], [2.203, 9.182, 25.402], [8.798, 0.598, 16.699], [8.824, 5.684, 26.884], [2.292, 8.325, 14.267], [9.225, 9.204, 17.437], [7.558, 9.148, 16.213], [2.918, 10.391, 18.453], [5.716, 3.891, 21.403], [0.441, 10.282, 18.106], [3.813, 7.457, 22.763], [6.436, 1.954, 21.316], [8.866, 7.427, 24.924], [3.573, 9.18, 26.875], [8.867, 0.428, 24.926], [0.765, 2.183, 26.93], [1.412, 5.679, 21.351], [7.93, 9.209, 23.366], [1.357, 2.144, 21.454], [6.339, 0.435, 25.116], [3.614, 3.93, 24.918], [1.086, 3.932, 25.114], [4.866, 7.432, 26.503], [2.46, 5.776, 23.201], [7.455, 9.184, 25.409], [2.201, 2.184, 25.401], [8.248, 9.113, 19.052], [6.013, 2.183, 26.93], [6.271, 0.757, 16.813], [7.756, 0.317, 21.062], [10.318, 1.631, 22.401], [4.866, 0.432, 26.502], [10.119, 3.932, 26.508], [4.075, 9.038, 17.447], [4.953, 2.121, 22.883], [1.088, 7.432, 25.116], [6.34, 7.434, 25.118], [4.035, 3.96, 22.775], [4.866, 3.932, 26.503], [6.013, 5.682, 26.931], [4.739, 8.048, 20.83], [8.798, 0.474, 22.786], [0.938, 6.034, 19.316], [7.453, 2.184, 25.408], [3.572, 2.181, 26.872], [3.574, 5.684, 26.873], [0.766, 5.681, 26.928], [10.119, 7.432, 26.508], [5.227, 0.313, 21.15], [8.805, 7.442, 22.808], [3.616, 7.428, 24.917], [2.476, 2.001, 23.178], [10.392, 6.44, 22.258], [8.864, 3.931, 24.926], [7.454, 5.683, 25.41], [6.013, 9.185, 26.93], [6.642, 9.282, 20.268], [7.39, 7.655, 21.301], [0.062, 3.924, 20.824], [5.671, 6.104, 19.648], [3.865, 8.241, 14.187], [7.543, 0.178, 15.885], [9.786, 6.929, 17.605], [0.92, 5.068, 17.003], [4.288, 2.431, 16.749], [3.234, 1.545, 16.133], [1.445, 1.719, 19.393], [10.123, 4.334, 14.877], [1.916, 7.961, 21.328], [3.751, 7.343, 18.537], [2.037, 0.018, 21.401], [2.168, 4.57, 14.836], [5.783, 1.931, 18.99], [1.878, 1.606, 16.936], [2.177, 8.004, 16.738], [8.345, 2.803, 20.155], [0.81, 6.592, 15.034], [6.058, 2.147, 17.536], [3.606, 0.131, 15.853], [1.306, 8.045, 15.54], [3.386, 6.076, 20.676], [2.752, 2.183, 14.635], [10.49, 5.75, 18.196], [1.47, 3.351, 12.68], [2.226, 9.166, 23.326], [2.515, 3.464, 13.792], [7.666, 5.86, 23.248], [1.62, 0.68, 18.313], [9.264, 7.417, 11.522], [9.173, 4.039, 20.124], [1.39, 9.229, 22.007], [0.708, 5.093, 15.451], [10.386, 9.289, 22.219], [5.58, 9.264, 18.56], [4.384, 6.883, 19.836], [8.419, 5.243, 20.634], [4.244, 6.95, 13.395], [9.58, 4.508, 18.587], [4.566, 8.249, 15.493], [7.348, 0.584, 14.494]]}, "structure_after_r2SCAN": {"cell_angstrom": [10.5, 10.5, 32.0], "elements": "O O O Si O O Si O O Si Si Si O O Si Si O Si O Si O Si Si Si O O Si O Si O O O Si Si O O Si O O Si O O Si O O O O O O O O O O Si O Si Si O O Si O O O O O O O O Si O O O O Hf Hf O O O O O O O O Hf Hf O O Hf O O O Hf O O O O Hf Hf O O O O Hf O Hf O O O Hf O Hf Hf O O O O O Hf Hf Hf O O O Hf Hf O O Hf O Hf O O O Hf O Hf O O O O Hf O Hf O O O P P O O O P O O O O O O O O O O O P O P O O P O O P O P O P P P O O P O O O O O", "tags": "011011110011110001000010000011011101011110111101000011001110011110001010212112212221211212111111112222111222212212111221122122111222221121122211111111111111111111111111111111111111111111", "positions_angstrom": [[9.99, 1.163, 5.266], [6.956, 0.868, 11.02], [3.97, 9.157, 12.821], [6.334, 0.602, 7.056], [10.314, 8.086, 9.182], [7.953, 5.413, 12.289], [8.063, 3.917, 11.736], [0.518, 9.368, 11.247], [8.33, 4.993, 7.759], [7.31, 4.896, 9.023], [0.047, 1.595, 9.084], [4.206, 8.578, 9.673], [8.426, 9.435, 10.257], [0.83, 2.564, 10.105], [10.016, 8.405, 7.647], [2.273, 7.023, 6.876], [2.165, 5.665, 5.978], [7.772, 6.715, 11.389], [5.89, 4.426, 8.342], [10.462, 2.546, 6.056], [2.137, 4.033, 8.048], [7.879, 7.685, 5.833], [4.463, 3.979, 11.368], [8.198, 4.75, 6.142], [9.816, 9.944, 7.146], [5.176, 10.099, 6.504], [4.969, 8.501, 6.726], [7.59, 0.715, 6.038], [6.248, 1.698, 12.195], [7.381, 6.326, 9.829], [8.616, 7.689, 7.271], [5.218, 2.654, 11.066], [0.543, 3.801, 11.055], [9.747, 8.608, 10.596], [2.608, 6.528, 8.401], [7.694, 3.808, 10.139], [9.007, 10.452, 5.821], [3.82, 3.872, 12.965], [3.394, 4.5, 10.274], [7.799, 0.338, 9.798], [2.612, 0.381, 11.336], [3.49, 7.952, 6.282], [5.092, 6.759, 11.849], [-0.374, 8.83, 14.65], [9.038, 1.342, 9.538], [4.834, 1.014, 12.724], [8.546, 9.016, 5.069], [9.64, 3.623, 11.729], [6.987, 0.029, 8.421], [0.841, 7.789, 6.926], [8.214, 6.169, 5.299], [1.482, 3.083, 5.695], [4.234, 7.267, 10.601], [4.097, 10.449, 11.818], [6.249, 7.796, 5.988], [5.566, 3.624, 6.944], [2.304, 5.124, 9.233], [6.492, 7.544, 11.992], [0.993, 0.299, 9.113], [2.477, 4.132, 6.463], [10.492, 2.224, 7.638], [7.164, 2.974, 12.634], [4.848, 9.819, 10.514], [2.644, 8.969, 9.514], [5.44, 5.221, 11.615], [5.664, 2.043, 7.256], [4.088, 3.887, 6.315], [4.992, 8.235, 8.315], [1.693, 10.004, 10.318], [6.736, 4.058, 5.895], [0.968, 5.141, 10.217], [9.41, 3.754, 5.712], [3.239, 0.486, 24.146], [3.579, 0.447, 22.038], [1.827, 5.743, 24.631], [6.004, 3.492, 16.092], [4.394, 9.178, 22.389], [8.447, 2.244, 26.11], [8.449, 9.24, 26.112], [4.63, 5.916, 22.097], [0.712, 0.493, 24.346], [5.963, 3.994, 24.346], [0.39, 9.244, 26.158], [6.205, 5.774, 20.76], [9.743, 0.492, 25.738], [7.133, 2.003, 22.299], [2.074, 3.875, 20.713], [1.828, 9.243, 24.631], [8.337, 0.717, 15.822], [8.448, 5.744, 26.113], [1.955, 8.123, 13.674], [8.67, 9.212, 16.556], [7.035, 9.326, 15.208], [2.232, 10.381, 17.915], [5.323, 3.955, 20.616], [-0.177, 10.245, 17.287], [3.423, 7.522, 22.028], [6.059, 2.023, 20.558], [8.491, 7.487, 24.153], [3.198, 9.24, 26.104], [8.491, 0.488, 24.155], [0.389, 2.244, 26.159], [0.995, 5.725, 20.654], [7.532, 9.265, 22.582], [0.919, 2.191, 20.757], [5.964, 0.495, 24.345], [3.238, 3.99, 24.148], [0.71, 3.993, 24.343], [4.491, 7.493, 25.732], [2.081, 5.823, 22.439], [7.079, 9.244, 24.638], [1.826, 2.244, 24.63], [7.688, 9.163, 18.122], [5.637, 2.243, 26.159], [5.801, 0.951, 15.855], [7.381, 0.347, 20.263], [9.916, 1.731, 21.749], [4.49, 0.492, 25.731], [9.743, 3.992, 25.737], [3.453, 9.056, 16.946], [4.57, 2.191, 22.104], [0.712, 7.492, 24.345], [5.964, 7.494, 24.347], [3.636, 4.021, 22.014], [4.491, 3.992, 25.732], [5.638, 5.742, 26.16], [4.347, 8.026, 20.056], [8.405, 0.516, 22.021], [0.297, 6.33, 18.731], [7.078, 2.244, 24.637], [3.196, 2.241, 26.101], [3.198, 5.744, 26.102], [0.391, 5.742, 26.157], [9.743, 7.492, 25.737], [4.839, 0.387, 20.367], [8.41, 7.504, 22.054], [3.24, 7.488, 24.146], [2.099, 2.048, 22.428], [10.022, 6.504, 21.593], [8.488, 3.991, 24.155], [7.078, 5.744, 24.639], [5.637, 9.245, 26.159], [6.186, 9.355, 19.54], [7.001, 7.721, 20.499], [-0.338, 3.995, 20.07], [5.268, 6.095, 18.851], [3.527, 8.079, 13.792], [7.064, 0.362, 15.062], [9.264, 7.001, 16.82], [0.591, 5.249, 16.536], [3.762, 2.306, 16.371], [2.726, 1.474, 15.648], [0.638, 1.686, 18.716], [10.068, 4.051, 14.474], [1.556, 8.022, 20.553], [3.274, 7.273, 17.824], [1.655, 0.098, 20.646], [2.054, 4.664, 14.602], [5.546, 1.973, 18.179], [1.335, 1.596, 16.344], [1.522, 8.028, 16.129], [7.964, 2.861, 19.393], [0.351, 6.474, 14.395], [5.506, 2.285, 16.73], [3.067, 0.068, 15.314], [0.808, 7.97, 14.834], [2.985, 6.038, 19.938], [2.408, 2.205, 14.227], [9.988, 5.914, 17.559], [1.504, 3.591, 12.381], [1.835, 9.222, 22.552], [2.453, 3.592, 13.545], [7.268, 5.936, 22.471], [0.95, 0.658, 17.675], [9.209, 7.431, 11.53], [8.764, 4.111, 19.406], [1.022, 9.29, 21.225], [0.476, 5.04, 15.004], [10.015, 9.359, 21.402], [5.032, 9.417, 17.858], [3.976, 6.836, 19.098], [8.017, 5.302, 19.937], [4.053, 6.771, 13.132], [9.124, 4.631, 17.87], [4.08, 8.157, 15.158], [6.983, 0.831, 13.626]]}, "run_times": ["melt and quench of 2 cells with the learned potential PET-MAD, 64 runs (186 atoms): 3,452 to 8,199 s each on 4 vCPUs (AMD EPYC, Intel Xeon).", "r²SCAN relaxation, 126 runs (186 atoms): 158 to 898 s each on 16 vCPUs (AMD EPYC, Intel Xeon).", "HSE06 single point, 4 runs (186 atoms): 742 to 1,096 s each on 16 vCPUs (AMD EPYC)."]}